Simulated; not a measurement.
{"formula": "SmGdO2S", "space_group": "P3m1", "property": "magnetic ground state among collinear orders", "method": {"name": "r²SCAN", "program": "our DFT code", "known_error": "On compounds whose moments are Gd's in our tests, it told rightly whether a magnet has a net moment or is an antiferromagnet in 74 of 88, and gave a net moment to 14 of the 68 antiferromagnets. Its competing phases and elements may have used any of our builds. Put on one zero, their energies agreed within 0.13 meV per atom in nine of ten, but about one magnetic run in fifty ended in another state."}, "notes": ["The moments are spins alone, and a site's is that within a sphere whose radius is about 0.4 of its atom's shortest bond.", "Sm is calculated as trivalent, with its 4f electrons held in the core, so their moment and levels are left out. Its PAW file is pslibrary's, regenerated with an added f projector that was set by agreement with VASP.", "Sm's empty 4f level may really lie below the conduction band, and narrow the gap.", "The gap in r²SCAN is usually too narrow, unless a real 4f level lies inside it.", "The nearest spins form triangles, whose three spins can't all be opposed. So a non-collinear order, which this search leaves out, may be lower."], "caution": "Some of these results are doubtful; see the notes after them.", "values": {"magnetic_order_without_the_4f_moments_of_Sm": "antiferromagnetic", "kind_of_order_is_decided_in_this_method": true, "net_moment_without_the_4f_moments_of_Sm_μB_per_formula_unit": 0.0, "site_moments_without_the_4f_moments_of_Sm_μB": {"Gd": [6.86, -6.86]}, "list_of_orders": [{"order": "spins opposed in 2/3 of the Gd–Gd pairs at 3.88 Å and 3/4 at 6.71 Å", "energy_meV_per_magnetic_atom": -2.4}, {"order": "the ground state's order (spins opposed in 2/3 of the Gd–Gd pairs at 3.88 Å and half at 6.71 Å)", "energy_meV_per_magnetic_atom": -2.4}, {"order": "spins opposed in 2/3 of the Gd–Gd pairs at 3.88 Å and 1/4 at 6.71 Å", "energy_meV_per_magnetic_atom": -2.4}, {"order": "parallel spins", "energy_meV_per_magnetic_atom": 0}]}, "structure": {"cell": {"a": 3.877, "c": 6.702}, "sites": [["Sm", "1a", 0, 0, 0], ["Gd", "1b", "1/3", "2/3", 0.4367], ["O", "1a", 0, 0, 0.3496], ["O", "1b", "1/3", "2/3", 0.092], ["S", "1c", "2/3", "1/3", 0.7164]], "relaxed_in": "r²SCAN", "starting_structure": "a calculated one from the Open Quantum Materials Database"}, "ground_state": {"method": "r²SCAN", "program": "our DFT code", "energy_above_hull_meV_per_atom": 1}, "notes_on_the_results": {"notes": ["By their coarse meshes of k-points, the list's energies can be several meV off.", "Spins are opposed in 2/3 of the Gd–Gd pairs at 3.88 Å.", "This is the lowest state found from six collinear starts. The list's distances and energies, per Gd, are from rougher runs with fewer k-points, on the structure relaxed from parallel spins. With the full k-points, and relaxed only where that promised a gain, this state lies 2.4 meV per Gd below parallel spins. Relaxing this order promised next to no gain, so its structure is the one to which the parallel start relaxed. The list leaves out further states, from 0.0 up."]}}